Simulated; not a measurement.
{"formula": "Cu3TaSe4", "space_group": "P-43m", "property": "Seebeck coefficient against doping and temperature", "of": {"carriers": "electrons"}, "method": {"name": "Boltzmann equation at a constant relaxation time, on r²SCAN's bands with spin–orbit coupling", "program": "The DFT code and BoltzTraP2 26.3.1"}, "notes": ["BoltzTraP2 interpolated the bands from 88 k-points that symmetry leaves distinct, and misses further points near the edges by about 1 meV.", "Each mass is that of one parabolic band with as many electrons and the same conductivity or Seebeck coefficient.", "While one sign of carrier conducts, the coefficient depends on how the relaxation time changes with energy, and not on its length. The second set of values has scattering in proportion to the density of states, which in doped crystals missed measurements by more, nearly always falling short, and sometimes had the wrong sign.", "The highest power factor is sought among the dopings of 10¹⁷ to 10²¹ per cm³ that give the coefficient the carriers' own sign, and leave the Fermi level within 0.5 eV of the gap.", "Doping only moves the Fermi level in the static crystal's bands, which is crude at 10²¹ per cm³. Phonon drag and polarons are left out, and whether the crystal can be so doped or so heated isn't calculated.", "The remaining notes are on the crystal's structure and ground state.", "r²SCAN puts Cu's and Ag's filled d levels too high, so such a compound's gap is typically 0.6 to 1.1 eV too narrow, and can close."], "caution": "Some of these results are doubtful; see the notes after them.", "structure": {"cell": {"a": 5.669}, "sites": [["Cu", "3c", 0, 0.5, 0.5], ["Ta", "1b", 0.5, 0.5, 0.5], ["Se", "4e", 0.2513, 0.2513, 0.2513]], "relaxed_in": "r²SCAN", "starting_structure": "a calculated one from the Materials Project"}, "values": {"net_doping_per_cm3": [1e+18, 1e+19, 1e+20, 1e+21], "seebeck_coefficient_microvolt_per_K": {"300 K": [-628, -430, -235, -76], "600 K": [-704, -506, -309, -120], "900 K": [-741, -543, -345, -149]}, "seebeck_coefficient_with_scattering_by_density_of_states_microvolt_per_K": {"300 K": [-583, -385, -193, -46], "600 K": [-660, -462, -266, -85], "900 K": [-701, -503, -305, -113]}, "conductivity_over_relaxation_time_1e18_per_ohm_m_s": {"300 K": [0.022, 0.22, 2.2, 22], "600 K": [0.021, 0.21, 2.1, 19], "900 K": [0.018, 0.18, 1.8, 16]}, "undoped_seebeck_coefficient_microvolt_per_K": {"900 K": 128}, "undoped_seebeck_coefficient_with_scattering_by_density_of_states_microvolt_per_K": {"900 K": 310}, "undoped_conductivity_over_relaxation_time_1e18_per_ohm_m_s": {"900 K": 0.00027}, "undoped_carriers_of_each_sign_per_cm3": {"900 K": 6700000000000000.0}, "fermi_level_above_the_conduction_band_bottom_eV": {"300 K": [-0.13, -0.07, 0.0, 0.12], "600 K": [-0.3, -0.19, -0.06, 0.1], "900 K": [-0.51, -0.33, -0.15, 0.06]}, "conductivity_mass_in_electron_masses": {"300 K": [1.3, 1.3, 1.3, 1.3], "600 K": [1.3, 1.3, 1.4, 1.5], "900 K": [1.6, 1.6, 1.6, 1.8]}, "seebeck_mass_in_electron_masses": {"300 K": [2.8, 2.8, 2.8, 2.6], "600 K": [2.6, 2.6, 2.5, 2.3], "900 K": [2.3, 2.3, 2.2, 2.0]}, "highest_power_factor_over_relaxation_time_1e10_W_per_m_K2_s": {"300 K": 15, "600 K": 31, "900 K": 37}, "doping_at_that_power_factor_per_cm3": {"300 K": 4e+20, "600 K": 5e+20, "900 K": 7e+20}, "seebeck_coefficient_at_that_power_factor_microvolt_per_K": {"300 K": -137, "600 K": -172, "900 K": -185}, "gap_of_these_bands_eV": 1.75}, "ground_state": {"method": "r²SCAN", "program": "dft", "energy_above_hull_meV_per_atom": 0, "magnetic_order": "none"}, "notes_on_the_results": {"notes": ["The bands have a gap of 1.75 eV, against a gap of 1.78 eV without spin–orbit coupling.", "Within 0.3 eV of their bottom, the conduction bands have minima at X (3 valleys). Valleys with a barrier of under 15 meV between them count as one.", "The undoped values hang on the gap, and the coefficient above all on the assumption that electrons and holes have the same relaxation time. At 900 K they hold only for a perfect crystal, since a real one's defects can outnumber so few carriers. At 900 K the coefficient can be tens of μV/K off, since the sums count no state over 18 kT from the Fermi level. At 300 and 600 K the gap is too wide for the sums to give them."], "on_the_method": {"known_error": "In our only tests with gaps over 1 eV in r²SCAN, on three oxides and TiCoSb, whose gaps reach 2.2 eV, it fell short of all 14 measured coefficients, typically by a third."}}, "run_times": {"this_property": ["r²SCAN+SOC single point with band energies (8 atoms, 54 k-points, bands at 19 k-points): 29 s on 4 vCPUs (AMD EPYC).", "r²SCAN+SOC single point with band energies, 2 runs (8 atoms, 54 k-points): 15 s (bands at 25 k-points) and 36 s (bands at 84 k-points) on 16 vCPUs (AMD EPYC).", "BoltzTraP2, band interpolation and Boltzmann transport (8 atoms, 20 bands, 88 irreducible k-points): 7 s on 4 vCPUs (Intel Xeon).", "BoltzTraP2, band interpolation and search for valleys (8 atoms, 20 bands, 88 irreducible k-points): 3 s on 4 vCPUs (Intel Xeon).", "Together these used 16 vCPU-minutes."]}}